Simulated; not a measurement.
{"formula": "Sc3AgZn8", "space_group": "R3m", "property": "electric field gradients and quadrupole couplings", "method": {"name": "r²SCAN", "program": "dft", "known_error": "In our tests on 74 crystals, 83 quadrupole couplings of various elements lay typically 10% from the measured ones, and within 25% four times in five, though small ones can be far off."}, "notes": ["The gradients are for atoms at rest. Vzz is the tensor's principal value of largest size. A coupling is the size of eQVzz/h, for the isotope's tabulated quadrupole moment Q (Stone, IAEA, INDC(NDS)-0833, 2021). A site's number counts its element's sites in the structure's order.", "At Ag, Zn1, Zn2, Zn3 and Zn4, a coarser mesh of k-points may change the gradient by up to a quarter, or by 0.04 × 10²¹ V/m² where it is small."], "caution": "Some of these results are doubtful; see the notes after them.", "structure": {"cell": {"a": 5.139, "c": 25.374}, "sites": [["Sc", "3a", 0, 0, 0], ["Sc", "3a", 0, 0, 0.1252], ["Sc", "3a", 0, 0, 0.5049], ["Ag", "3a", 0, 0, 0.6267], ["Zn", "3a", 0, 0, 0.3136], ["Zn", "3a", 0, 0, 0.8148], ["Zn", "9b", 0.1658, 0.8342, 0.3976], ["Zn", "9b", 0.1664, 0.8336, 0.8972]], "relaxed_in": "r²SCAN", "starting_structure": "a calculated one from the Alexandria database"}, "values": {"sites": {"Sc1": {"Vzz_1e21_V_per_m2": -1.43, "asymmetry": 0.0, "Vzz_axis": "along c (towards a neighbouring Sc)", "isotope": "45Sc", "quadrupole_coupling_size_MHz": 7.6, "highest_NQR_line_MHz": 1.63}, "Sc2": {"Vzz_1e21_V_per_m2": -0.48, "asymmetry": 0.0, "Vzz_axis": "along c (towards a neighbouring Sc)", "isotope": "45Sc", "quadrupole_coupling_size_MHz": 2.57, "highest_NQR_line_MHz": 0.552}, "Sc3": {"Vzz_1e21_V_per_m2": 0.7, "asymmetry": 0.0, "Vzz_axis": "along c (towards a neighbouring Ag)", "isotope": "45Sc", "quadrupole_coupling_size_MHz": 3.74, "highest_NQR_line_MHz": 0.802}, "Ag": {"Vzz_1e21_V_per_m2": 0.21, "asymmetry": 0.0}, "Zn1": {"Vzz_1e21_V_per_m2": -2.35, "asymmetry": 0.0, "isotope": "67Zn", "quadrupole_coupling_size_MHz": 6.93, "highest_NQR_line_MHz": 2.08}, "Zn2": {"Vzz_1e21_V_per_m2": 2.82, "asymmetry": 0.0, "isotope": "67Zn", "quadrupole_coupling_size_MHz": 8.32, "highest_NQR_line_MHz": 2.5}, "Zn3": {"Vzz_1e21_V_per_m2": -3.15, "asymmetry": 0.31, "isotope": "67Zn", "quadrupole_coupling_size_MHz": 9.3, "highest_NQR_line_MHz": 2.74}, "Zn4": {"Vzz_1e21_V_per_m2": 2.67, "asymmetry": 0.92, "isotope": "67Zn", "quadrupole_coupling_size_MHz": 7.87, "highest_NQR_line_MHz": 2.11}}}, "ground_state": {"method": "r²SCAN", "program": "dft", "energy_above_hull_meV_per_atom": 25, "magnetic_order": "none"}, "notes_on_the_results": {"notes": ["Where the asymmetry is near 1, Vzz's sign and axis say little."]}, "run_times": {"this_property": ["r²SCAN single point with electric field gradients (12 atoms, 1,323 k-points): 17 s on 16 vCPUs (AMD EPYC).", "r²SCAN single point with electric field gradients (12 atoms, 500 k-points): 55 s on 4 vCPUs (Intel Xeon).", "Together these used 8.2 vCPU-minutes."]}}